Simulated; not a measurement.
{"formula": "Li3NbO4", "space_group": "P2/c", "property": "point defect", "of": {"defect": "Cl on O's site", "site": ["O", "4g", 0.257, 0.136, 0.0172]}, "method": {"name": "r²SCAN supercell at one k-point, searched from several starting structures in PBEsol, relaxed in VASP, given its energies by single points in our DFT code, corrected for its size, and set against HSE06's band edges", "program": "VASP 6.6.1 for the supercells' structures, with our DFT code for their energies, our DFT code for the band edges and the permittivity, and pydefect 0.10.1 for the correction", "known_error": "Twenty donors' levels were 0.15 eV from measured ones on average, but the seven deeper than 0.1 eV were 0.4 off and the worst 1.4; formation energies were 0.5 eV off for Schottky and Frenkel pairs, nearly all in halides, and a like calculation of neutral oxygen vacancies was 0.8 eV off. All those tests but the oxygen vacancies' had VASP's energies for the supercells, and not our DFT code's. The cells weren't relaxed again in our DFT code, which would usually change the energies only slightly. A capture's relaxation and emission peak are more sensitive to that."}, "notes": ["The remaining notes are on the crystal's structure and ground state.", "In a wide-gap oxide of Ti, V, Nb, Ta, Mo or W, the gap in r²SCAN is typically 0 to 15% below the measured edge of absorption, by our tests."], "caution": "Some of these results are doubtful; see the notes after them.", "values": {"host_band_gap_eV": 5.48, "stable_charges": [1, 0, -1], "further_charges_may_be_stable": true, "transition_levels": [{"charges": "+1/0", "above_valence_band_eV": 4.18, "below_conduction_band_eV": 1.3, "kind": "electron localised at the defect"}, {"charges": "0/-1", "above_valence_band_eV": null, "below_conduction_band_eV": null}], "formation_energy_with_fermi_level_at_valence_band_top_eV": {"+1": -2.13, "0": 2.06, "-1": 6.65}, "formation_energy_with_fermi_level_in_mid_gap_eV": 0.61, "growth_for_these_energies": {"favours_the_defect": "most", "chemical_potentials_from_elements_at_0_K_eV": {"Cl": -2.42, "O": -3.55}, "in_equilibrium_with": ["solid LiCl from the Materials Project", "solid LiNbO₂ from the Materials Project"]}, "unpaired_electrons": {"+1": 0, "0": 1, "-1": 0}, "capture_of_a_carrier": {"charge_before": 0, "captures": "hole", "zero_phonon_line_eV": 4.18, "relaxation_energy_eV": 1.21, "mean_phonon_energy_meV": 66, "huang_rhys_factor": 18.2, "classical_barrier_to_nonradiative_capture_eV": 1.83, "emission_peak_if_radiative_eV": 2.97, "emission_width_at_300_K_eV": 0.72}}, "structure": {"cell": {"a": 5.11, "b": 6.009, "c": 5.109, "beta": 108.78}, "sites": [["Li", "2e", 0, 0.0884, 0.25], ["Li", "2e", 0, 0.6283, 0.25], ["Li", "2f", 0.5, 0.8713, 0.25], ["Nb", "2f", 0.5, 0.3416, 0.25], ["O", "4g", 0.257, 0.136, 0.0172], ["O", "4g", 0.2749, 0.3901, 0.4976]], "relaxed_in": "r²SCAN", "starting_structure": "a calculated one from the Open Quantum Materials Database"}, "ground_state": {"method": "r²SCAN", "program": "our DFT code", "energy_above_hull_meV_per_atom": 6, "magnetic_order": "none"}, "notes_on_the_results": {"notes": ["Charges from +1 to −3 were calculated, in a supercell of 96 atoms whose images lie 9.8 Å apart. There, at one mean-value k-point, away from Γ, VASP relaxed 20 defect structures with PBEsol, and then, with r²SCAN, the best at each charge that the defect held. A relaxation stops, often at its first step in the second functional, once it is predicted to gain under 4 meV more in the first or 8 meV in the second, and that gain is counted. One that runs out of steps may have up to 50 meV left. The size correction (after Kumagai and Oba) uses a static permittivity of 15 to 29 by axis. Of two sites it is on the one that is lowest at a charge of +1, by 0.22 eV in PBEsol. Its other charges were started only there, and on another site its levels may differ.", "Aligned by the mean electrostatic potential, HSE06's valence-band top lies 0.76 eV below r²SCAN's, and its conduction-band bottom 0.40 eV above r²SCAN's, whose gap is 4.32 eV with the supercell's settings. Unless it is said below, a deep level stays put while those edges move, so its depth changes by that edge's shift.", "The formation energies and levels are from single points in our DFT code with r²SCAN, at the same k-point, on the structures that VASP relaxed: the perfect cell's and the defect's at charges of +1, 0, −1, −2 and −3, and also as the trapped electron distorts it. The elements' energies are our DFT code's too, as the chemical potentials are. The structures, the spins, the orbitals that decide which states count and the relaxation that follows a capture are VASP's. So are r²SCAN's own gap and band edges above, and the energy by which the perfect crystal traps a carrier, which therefore compares only roughly with the energies here.", "At the level (+1/0) the electron is localised on a single Nb (one with 1 Cl and 5 O neighbours). Its energy is taken from the orbital that it fills, in the distorted cell with that orbital empty, since r²SCAN would spread it out, and moves with the conduction-band bottom from r²SCAN to HSE06. The level (0/−1) isn't settled, since if the localised electron comes out too deep, it comes out too near the conduction band. The crossing (+1/−1) doesn't depend on that, and lies 4.39 eV above the valence-band top.", "At a charge of +1, it has 5 Li at 2.24 to 2.32 Å and 1 Nb at 2.49 Å, where O had 1 Nb at 1.88 Å and 5 Li at 2.06 to 2.13 Å. At a charge of −1, it has 5 Li at 2.26 to 2.32 Å and 1 Nb at 2.50 Å, where O had 1 Nb at 1.88 Å and 5 Li at 2.06 to 2.13 Å. At a charge of −3, it has 5 Li at 2.26 to 2.33 Å and 1 Nb at 2.50 Å, where O had 1 Nb at 1.88 Å and 5 Li at 2.06 to 2.13 Å. At a charge of 0 the defect has the localised electron. 52% of its orbital is on one Nb, with 20% on another Nb and 13% in all on two O nearby. The first Nb's 5 bonds to O, of 1.89 to 2.15 Å, change by between −0.02 and +0.11 Å, and its bond to Cl, of 2.49 Å, hardly changes.", "At a charge of 0 the defect can capture a hole from the valence-band top, which frees 4.18 eV. The atoms then move, by 2.1 amu^½ Å in mass-weighted distance, and give 1.21 eV to phonons, so the emission peaks at 2.97 eV. Of that relaxation, 0.38 eV is the correction for the cell's size, mostly for the ions' polarisation beyond it. The motion and its forces are only those within the cell. By the forces that set off that motion, the phonons' mean energy is 66 meV, and so the Huang–Rhys factor is 18. That makes the band 0.66 eV wide at half its height in the cold, and 0.72 eV at 300 K. The two states' parabolas cross 1.8 eV up, which is the classical barrier to capture without light. Any error in HSE06's gap passes into these energies. Stiff modes rule the phonons' mean energy, so the Huang–Rhys factor is a lower bound. The hole is taken from its band's edge, though by this method it first traps itself in this crystal, by 0.72 eV, which would lower the zero-phonon line by as much. In our tests in GaN, this method's emission peaks were 0.15 to 0.9 eV too low.", "At a charge of −3, but for the move of the conduction-band bottom to HSE06's, electrons are bound hardly more deeply than in the perfect crystal, if at all, and may lie on the host. So that charge isn't counted. By this method an electron also traps itself in the perfect crystal, by 0.81 eV, so no more than the rest of its depth binds it to the defect. Whether a charge more negative than −1 is stable isn't known, since that turns on an energy that this method can't give.", "Cl₂ and O₂ are taken as no richer than at 1000 K and 1 bar, and all else is at 0 K. With the Fermi level less than 2.13 eV above the valence-band top its energy is below zero, so it would form until it had pushed the Fermi level back. The supercell's shape and volume were held, and the strain around this Cl reaches its images, so the formation energies may be too high or too low.", "The charge 0 is stable by only 0.21 eV, which is within this method's error, so it may not be stable at all. Only the nearest neighbours are listed, so longer bonds may be left out. In such a compound of Nb, HSE06's gap may be too wide as well as too narrow, and the levels' depths err with it. The edges' error also passes into the formation energies of charged states, and of those with a shallow or localised carrier.", "At one or more charges, the potentials at the distant atoms, on which the correction for the supercell's size is aligned, disagree among themselves. So that correction is unusually uncertain there, and the values that it's likeliest to spoil aren't given.", "The remaining notes are on the crystal's structure and ground state.", "The crystal lies 6 meV per atom above another structure of this formula, a measured one (COD 2009724) in space group I-43m."]}, "run_times": {"this_property": ["Our DFT code, r²SCAN single point (16 atoms, 60 k-points): 5 s on 4 vCPUs (Intel Xeon).", "Our DFT code, HSE06 single point with band energies (16 atoms, 45 k-points, bands at 6 k-points): 29 s on 16 vCPUs (AMD EPYC).", "Our DFT code, r²SCAN single point with band energies (16 atoms, 144 k-points, bands at 4 k-points): 9 s on 4 vCPUs (Intel Xeon).", "Our DFT code, r²SCAN DFPT Γ-point phonons, permittivity and Born charges with their ground state (16 atoms, 60 k-points, further k-points of its own for the field's response): 24 s on 16 vCPUs (AMD EPYC).", "pydefect, finite-size charge corrections, 25 runs: 2 to 5 s each on 4 vCPUs, summing to 70 s.", "Our DFT code, r²SCAN single point, 7 runs (96 atoms, 1 k-point): from 14 s to 2.0 min (spin-polarised, charged cell) on 4 vCPUs (Intel Xeon), summing to 8.2 min.", "Our DFT code, r²SCAN single point with band energies (16 atoms, 144 k-points, bands at 16 k-points): 19 s on 4 vCPUs (Intel Xeon).", "Its runs, timed or not, include those on the perfect crystal, and any on an element, but not those behind its hull of competing phases."]}}